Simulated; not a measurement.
{"formula": "Tl2MnSb2Se6", "space_group": "C2/m", "property": "band gap", "method": {"name": "HSE06, without phonons or spin–orbit coupling", "program": "dft", "known_error": "In our tests HSE06 left no gap in two magnets that are measured to have one of about 1 eV or more."}, "notes": ["The calculation keeps the crystal's symmetry, so it could miss a gap that needs orbitals or charges to order, or atoms to pair.", "The remaining notes are on the crystal's structure and ground state.", "Without a U, r²SCAN+rVV10 can turn an insulating sulfide or selenide with moments into a metal, as r²SCAN did GaV₄S₈ in our tests, though most such metals had no gap in HSE06 either.", "r²SCAN+rVV10 can give a metal moments that are too large, or that the real one lacks, and can choose the wrong order."], "values": {"band_gap_eV": 0.0}, "structure": {"cell": {"a": 6.826, "b": 11.846, "c": 7.836, "beta": 108.39}, "sites": [["Tl", "4g", 0, 0.1762, 0], ["Mn", "2c", 0, 0, 0.5], ["Sb", "4h", 0, 0.3311, 0.5], ["Se", "4i", 0.2381, 0, 0.2959], ["Se", "8j", 0.2321, 0.1519, 0.7079]], "relaxed_in": "r²SCAN+rVV10", "starting_structure": "a calculated one from the Alexandria database"}, "ground_state": {"method": "r²SCAN+rVV10", "program": "dft", "energy_above_hull_meV_per_atom": 51, "band_gap_eV": 0.0, "band_gap_with_spin_orbit_eV": 0.0, "magnetic_order": "ferromagnetic"}, "notes_on_the_results": {"notes": ["It isn't counted as a half-metal in HSE06: the minority spin has a gap of 1.31 eV, but the Fermi level lies at or beyond its lower edge."]}, "run_times": {"this_property": ["HSE06 single point with band energies (11 atoms, 4×4×4 k-mesh, bands at 8 k-points, spin-polarised): 1.7 min on 16 vCPUs (Intel Xeon).", "HSE06 single point with band energies (11 atoms, 4×4×4 k-mesh, bands at 8 k-points, spin-polarised): 1.9 min on 32 vCPUs (Intel Xeon).", "PBEsol+U single point, 2 runs (11 atoms, 12 k-points, spin-polarised): 9 to 10 s each on 4 vCPUs (Intel Xeon).", "PBEsol+U search for the lowest filling of the orbitals (11 atoms, 12 k-points, spin-polarised, light settings): 11 s on 4 vCPUs (Intel Xeon).", "Together these used 91 vCPU-minutes."]}}